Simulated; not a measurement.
{"formula": "Ag2AsPSe4", "space_group": "P1", "property": "Seebeck coefficient against doping and temperature", "of": {"carriers": "holes"}, "method": {"name": "Boltzmann equation at a constant relaxation time, on HSE06's bands with spin–orbit coupling, as our own script fitted them to its levels and r²SCAN's", "program": "The DFT code and BoltzTraP2 26.3.1", "known_error": "In our only tests with gaps over 1 eV in r²SCAN, on three oxides and TiCoSb, whose gaps reach 2.2 eV, it fell short of all 14 measured coefficients, typically by a third."}, "notes": ["BoltzTraP2 interpolated the bands from 642 k-points that symmetry leaves distinct, and misses further points near the edges by about 2 meV.", "Each mass is that of one parabolic band with as many holes and the same conductivity or Seebeck coefficient.", "The values without an axis are for grains of all orientations side by side. In so low a symmetry the axes are the conductivity's principal ones, which are found anew at each doping and temperature.", "While one sign of carrier conducts, the coefficient depends on how the relaxation time changes with energy, and not on its length. The second set of values has scattering in proportion to the density of states, which in doped crystals missed measurements by more, nearly always falling short, and sometimes had the wrong sign.", "Doping only moves the Fermi level in the static crystal's bands, which is crude at 10²¹ per cm³. Phonon drag and polarons are left out, and whether the crystal can be so doped or so heated isn't calculated.", "The remaining notes are on the crystal's structure and ground state.", "r²SCAN+rVV10 puts Cu's and Ag's filled d levels too high, so such a compound's gap is typically 0.6 to 1.1 eV too narrow, and can close."], "caution": "Some of these results are doubtful; see the notes after them.", "structure": {"cell": {"a": 5.795, "b": 5.79, "c": 6.183, "alpha": 90.95, "beta": 91.35, "gamma": 99.41}, "sites": [["Ag", "1a", 0, 0, 0], ["Ag", "1a", -0.0169, 1.0108, 0.4965], ["As", "1a", 0.3582, 0.618, 0.8109], ["P", "1a", 0.5884, 0.3524, 0.3123], ["Se", "1a", 0.2408, 0.4038, 0.1378], ["Se", "1a", 0.3958, 0.2453, 0.6279], ["Se", "1a", 0.6195, 0.9776, 0.2375], ["Se", "1a", 0.9596, 0.6384, 0.7433]], "relaxed_in": "r²SCAN+rVV10", "starting_structure": "a calculated one from the Alexandria database"}, "values": {"net_doping_per_cm3": [1e+18, 1e+19, 1e+20, 1e+21], "seebeck_coefficient_microvolt_per_K": {"300 K": [639, 441, 251, 92], "600 K": [729, 531, 334, 147], "900 K": [771, 572, 374, 181]}, "seebeck_coefficient_with_scattering_by_density_of_states_microvolt_per_K": {"300 K": [533, 339, 169, 59], "600 K": [664, 466, 274, 112], "900 K": [724, 526, 330, 149]}, "seebeck_coefficient_by_axis_microvolt_per_K": {"best conducting": {"300 K": [636, 438, 246, 82], "600 K": [717, 519, 322, 136], "900 K": [759, 560, 363, 170]}, "second": {"300 K": [640, 443, 255, 96], "600 K": [734, 536, 339, 151], "900 K": [774, 576, 378, 183]}, "third": {"300 K": [645, 448, 263, 109], "600 K": [750, 552, 356, 169], "900 K": [791, 593, 395, 199]}}, "conductivity_over_relaxation_time_1e18_per_ohm_m_s": {"300 K": [0.027, 0.26, 2.6, 23], "600 K": [0.023, 0.23, 2.2, 20], "900 K": [0.02, 0.2, 2.0, 18]}, "conductivity_over_relaxation_time_by_axis_1e18_per_ohm_m_s": {"best conducting": {"300 K": [0.043, 0.43, 4.2, 34], "600 K": [0.034, 0.34, 3.4, 29], "900 K": [0.028, 0.28, 2.8, 25]}, "second": {"300 K": [0.023, 0.23, 2.2, 21], "600 K": [0.02, 0.2, 2.0, 19], "900 K": [0.018, 0.18, 1.8, 17]}, "third": {"300 K": [0.014, 0.14, 1.4, 14], "600 K": [0.013, 0.13, 1.3, 13], "900 K": [0.013, 0.13, 1.3, 13]}}, "fermi_level_below_the_valence_band_top_eV": {"300 K": [-0.11, -0.05, 0.01, 0.11], "600 K": [-0.3, -0.18, -0.06, 0.09], "900 K": [-0.51, -0.33, -0.15, 0.05]}, "conductivity_mass_in_electron_masses": {"300 K": [1.1, 1.1, 1.1, 1.2], "600 K": [1.2, 1.2, 1.3, 1.4], "900 K": [1.4, 1.4, 1.4, 1.6]}, "seebeck_mass_in_electron_masses": {"300 K": [3.1, 3.1, 3.2, 3.3], "600 K": [3.1, 3.1, 3.1, 3.0], "900 K": [2.9, 2.9, 2.8, 2.7]}, "highest_power_factor_over_relaxation_time_1e10_W_per_m_K2_s": {"300 K": 22, "600 K": 45, "900 K": 59}, "doping_at_that_power_factor_per_cm3": {"300 K": 4e+20, "600 K": 8e+20, "900 K": 1e+21}, "seebeck_coefficient_at_that_power_factor_microvolt_per_K": {"300 K": 144, "600 K": 168, "900 K": 181}, "gap_of_these_bands_eV": 2.13}, "ground_state": {"method": "r²SCAN+rVV10", "program": "dft", "energy_above_hull_meV_per_atom": 87, "magnetic_order": "none"}, "notes_on_the_results": {"notes": ["The bands are r²SCAN's, corrected by a fit to HSE06's own levels at 44 k-points. Near the edges the fit misses a point that is left out of it by about 5 meV, on average.", "The bands have a gap of 2.13 eV, against a gap of 1.62 eV in r²SCAN with spin–orbit coupling.", "Within 0.3 eV of their top, the valence bands have maxima at a point near k = (0.15, −0.24, 0.38) (2 valleys, in one spin–orbit branch), at a point near k = (−0.25, 0.24, 0.35) (2 valleys, in one spin–orbit branch, 0.01 eV lower), at a point near k = (0.14, −0.26, 0.38) (2 valleys, in one spin–orbit branch, 0.03 eV lower), at a point near k = (−0.26, 0.15, 0.38) (2 valleys, in one spin–orbit branch, 0.05 eV lower) and further off at other points. Here k is in the reciprocal axes of the conventional cell. Valleys with a barrier of under 15 meV between them count as one. Where the coupling parts the spins, a valley that is named for a point may lie beside it.", "The highest power factor is sought among the dopings of 10¹⁷ to 10²¹ per cm³ that give the coefficient the carriers' own sign, and leave the Fermi level within 0.5 eV of the gap. At 900 K it is still rising at one of those limits."]}, "run_times": {"this_property": ["r²SCAN single point (8 atoms, 48 k-points): 15 s on 4 vCPUs (AMD EPYC).", "r²SCAN single point (8 atoms, 200 k-points): 14 s on 16 vCPUs (AMD EPYC).", "r²SCAN single point with band energies (8 atoms, 48 k-points, bands at 190 k-points): 21 s on 16 vCPUs (AMD EPYC).", "r²SCAN single point with band energies, 2 runs (8 atoms, 48 k-points): 18 s (bands at 45 k-points) and 39 s (bands at 93 k-points) on 4 vCPUs (AMD EPYC).", "r²SCAN+SOC single point with band energies, 10 runs (8 atoms, 48 k-points): from 22 s to 76 s (both of those: bands at 103 k-points) on 16 vCPUs, summing to 7.7 min.", "Gaussian-process model of a hybrid's correction to the bands, 3 runs: 3 to 6 s each on 4 vCPUs (AMD EPYC), summing to 14 s.", "HSE06+SOC single point with band energies, 2 runs (8 atoms, 3×3×3 k-mesh, light settings): 4.1 min (bands at 18 k-points) and 5.7 min (bands at 12 k-points) on 16 vCPUs (Intel Xeon).", "BoltzTraP2, band interpolation and Boltzmann transport (8 atoms, 16 bands, 642 irreducible k-points): 17 s on 4 vCPUs (AMD EPYC).", "BoltzTraP2, band interpolation and search for valleys (8 atoms, 16 bands, 642 irreducible k-points): 11 s on 4 vCPUs (AMD EPYC).", "Together these used 5.0 vCPU-hours."]}}